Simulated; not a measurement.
{"formula": "LiTaO3", "space_group": "Pnma", "property": "point defect", "of": {"defect": "Mg on Li's site"}, "method": {"name": "r²SCAN supercell at one k-point, searched from several starting structures in PBEsol, corrected for its size, and set against HSE06's band edges", "program": "VASP 6.6.1, with our DFT code for the band edges and the permittivity, and pydefect 0.10.1 for the correction"}, "notes": ["Charges from +1 to −1 were calculated, in a supercell of 80 atoms whose images lie 9.9 Å apart. There, at one mean-value k-point, away from Γ, VASP relaxed ten defect structures with PBEsol, and then, with r²SCAN, the best at each charge that the defect held. A relaxation stops, often at its first step in the second functional, once it is predicted to gain under 4 meV more in the first or 8 meV in the second, and that gain is counted. One that runs out of steps may have up to 50 meV left. The size correction (after Kumagai and Oba) uses a static permittivity of 19 to 76 by axis.", "Only the nearest neighbours are listed, so longer bonds may be left out. In such a compound of Ta, HSE06's gap may be too wide as well as too narrow, and the levels' depths err with it. The edges' error also passes into the formation energies of charged states, and of those with a shallow or localised carrier.", "The remaining notes are on the crystal's structure and ground state.", "In a wide-gap oxide of Ti, V, Nb, Ta, Mo or W, the gap in r²SCAN is typically 0 to 15% below the measured edge of absorption, by our tests."], "caution": "Some of these results are doubtful; see the notes after them.", "values": {"host_band_gap_eV": 4.24, "stable_charges": [1, 0], "further_charges_may_be_stable": true, "transition_levels": [{"charges": "+1/0", "above_valence_band_eV": 4.23, "below_conduction_band_eV": 0.01, "kind": "shallow donor"}], "formation_energy_with_fermi_level_at_valence_band_top_eV": {"+1": -3.48, "0": 0.75}, "formation_energy_with_fermi_level_in_mid_gap_eV": -1.36, "growth_for_these_energies": {"favours_the_defect": "most", "chemical_potentials_from_elements_at_0_K_eV": {"Mg": -2.08, "Li": -1.47}, "in_equilibrium_with": ["the phases into which the crystal would decompose, in its place", "solid Li₃TaO₄ from the Materials Project", "solid LiTa₃O₈ from the Materials Project", "solid LiTaO₂ (structure by analogy)", "solid MgTa₂O₆ from the Materials Project"]}}, "structure": {"cell": {"a": 5.076, "b": 8.499, "c": 4.702}, "sites": [["Li", "4a", 0, 0, 0], ["Ta", "4c", 0.0564, 0.25, 0.4431], ["O", "4c", 0.3917, 0.25, 0.6924], ["O", "8d", 0.2022, 0.6023, 0.7068]], "relaxed_in": "r²SCAN", "starting_structure": "a calculated one from the Materials Project"}, "ground_state": {"method": "r²SCAN", "program": "our DFT code", "energy_above_hull_meV_per_atom": 111, "magnetic_order": "none"}, "notes_on_the_results": {"notes": ["Aligned by the mean electrostatic potential, HSE06's valence-band top lies 0.76 eV below r²SCAN's, and its conduction-band bottom 0.32 eV above r²SCAN's, whose gap is 3.16 eV with the supercell's settings. These values leave out spin–orbit coupling, which hardly changes the ground state's gap. Unless it is said below, a deep level stays put while those edges move, so its depth changes by that edge's shift.", "The level (+1/0) is shallow: no deeper state of its electron was found by a search that began in PBEsol, and a hydrogen-like model with a calculated band mass of 1.1 free-electron masses binds it by under 0.01 eV.", "At a charge of +1, it has 6 O at 1.97 to 2.16 Å, where Li had 4 O at 1.93 to 2.00 Å.", "These energies put the crystal 73 meV per atom above its competing phases of other formulas, so it is taken as level with them, which narrows the chemical potentials' range or fixes them.", "At a charge of −1 the extra electrons spread widely from each of the search's usual starting structures that settled in PBEsol, whose conduction band lies too low. So four distorted starting structures were relaxed again at a k-point where that band lies 0.39 eV higher. None gave a settled structure with those electrons localised in the gap. A DX centre isn't ruled out.", "O₂ is taken as no richer than at 1000 K and 1 bar, and all else is at 0 K. With the Fermi level less than 3.48 eV above the valence-band top its energy is below zero, so it would form until it had pushed the Fermi level back. No growth is in equilibrium with so unstable a crystal. Its own atoms' chemical potentials are on average 0.07 eV higher than those that are used, and one element's may be many times that, which would shift the formation energies, but not the levels.", "The remaining notes are on the crystal's structure and ground state.", "The crystal lies 111 meV per atom above another structure of this formula, a measured one (COD 2101846) in space group R3c."], "on_the_method": {"known_error": "Twenty donors' levels were 0.15 eV from measured ones on average, but the seven deeper than 0.1 eV were 0.4 off and the worst 1.4; formation energies were 0.5 eV off for Schottky and Frenkel pairs, nearly all in halides, and a like calculation of neutral oxygen vacancies was 0.8 eV off."}}, "run_times": {"this_property": ["Our DFT code, r²SCAN single point (20 atoms, 48 k-points): 11 s on 4 vCPUs (AMD EPYC).", "Our DFT code, HSE06 single point (20 atoms, 32 k-points): 26 s on 16 vCPUs (AMD EPYC).", "Our DFT code, r²SCAN single point with band energies (20 atoms, 108 k-points, bands at 4 k-points): 16 s on 4 vCPUs (Intel Xeon Platinum 8488C).", "Our DFT code, r²SCAN DFPT Γ-point phonons, permittivity and Born charges with their ground state (20 atoms, 48 k-points, 192-point k-mesh for the field's response in a reduced basis): 4.0 min on 16 vCPUs (AMD EPYC).", "pydefect, finite-size charge corrections, 14 runs: 2 to 3 s each on 4 vCPUs (AMD EPYC), summing to 31 s.", "Its runs, timed or not, include those on the perfect crystal, and any on an element, but not those behind its hull of competing phases."]}}